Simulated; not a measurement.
{"fragment": "CH3NCH2", "formula": "C2H5N", "face": "NiSi₂(111)", "about": "Part of a network of reactions for the thermal atomic layer deposition of NiSi2 on itself. The slab was cut from the crystal at rev-vdW-DF2's lattice (a = 5.437 Å), and is 10.9 Å thick, with its lowest 50% of atoms held and Si outermost. In rev-vdW-DF2 it had the lowest surface energy of 18 endings of 9 low-index faces that aren't polar, each in its smallest cell, at chemical potentials midway between those of the film's equilibria with its two neighbouring solids. In rev-vdW-DF2's tests of this slab with Cl, CO and an adatom, a finer k-mesh than the energies' moved an energy of adsorption by up to 0.02 eV (2.5%), a wider cell (where the site was the same) by 0.009 eV (1.1%), and more held layers by 0.01 eV (1.2%), where the percentages are of those energies' mean size.", "method": "Plane-wave PAW DFT. rev-vdW-DF2 made the structures and vibrations, from starts that learned potentials proposed, and r²SCAN+rVV10, optB88-vdW and RPBE are single points on those structures. optB88-vdW is close kin to rev-vdW-DF2, so their agreement shows little, and RPBE has no dispersion, so it binds large fragments too weakly. A star marks what is adsorbed. Each fragment is alone in its cell on a clean face, where a film that grows is crowded and rough. Energies are electronic, with no zero-point energy unless they say so. The slab is Ni36Si72, with its lowest 54 atoms held, in a cell of 1.15 nm² by 27.5 Å, with a dipole correction. Its k-mesh is 2×2 shifted for structures and 3×3 shifted for energies, which are extrapolated from a Gaussian smearing of 0.2 eV. Each energy had a search for lower electronic states. rev-vdW-DF2's also tested for a magnet, and the other methods have spin only where it found one. Free molecules and solids were relaxed in rev-vdW-DF2 too, in cells and meshes of their own, and each method has one cutoff for them and the slab. Atoms count as bonded within 1.22 times the sum of their covalent radii plus 0.1 Å, and hollows of different stacking aren't told apart. Wavenumbers are with the slab held still, so by the reduced mass the stretch of a bond to one of its atoms is too low, by up to about half where that atom is much the lighter.", "search": "The learned potential PET-MAD relaxed 112 starts, which were made by docking it at random sites. It then tried 64 changes to the lowest. Another learned potential relaxed 144 more starts. DFT relaxed 5 of the proposed structures.", "known_errors": ["Against 9 binding energies of H, O and small molecules on Ru, Rh and Ir, derived from measurements, the mean absolute error was 0.33 eV (29% of the mean size) in rev-vdW-DF2, 0.49 (43%) in r²SCAN+rVV10, 0.33 (29%) in optB88-vdW and 0.29 (25%) in RPBE. In rev-vdW-DF2, all of them were too strong. RPBE's error is mostly that of NH₃ and two alkanes, which it binds too weakly or not at all. In rev-vdW-DF2, 7 differences between them of over 0.2 eV (0.61 on average) were 25% off, and 100% had the right sign. So rev-vdW-DF2 missed our pass mark (0.2 eV and 25%, with differences under 50% off and 85% right in sign). Trends between faces are barely tested. No measured case had a halogen, a precursor or a large ligand, or was on Mo or a compound.", "A random 75 early fragments were searched again, about three times as hard and from another seed. In rev-vdW-DF2 that found a state over 0.1 eV lower (3% of a mean formation energy) in 6 of them, by at most 0.8 eV. The larger ones among them had had about 50 to 65 starts on PET-MAD, where later ones have 112."], "adsorption_energy_eV": {"reaction": "CH3NCH2(g) → CH3NCH2*", "rev-vdW-DF2": -1.36, "r²SCAN+rVV10": -1.5, "optB88-vdW": -1.41, "RPBE": -0.59, "range": "0.91 eV, 75% of their mean size (0.14 eV without RPBE)", "signs": "agree"}, "formation_energy_eV": {"reaction": "2 CH4(g) + NH3(g) → CH3NCH2* + 3 H2(g)", "rev-vdW-DF2": 1.75, "r²SCAN+rVV10": 2.0, "optB88-vdW": 1.64, "RPBE": 2.73, "range": "1.09 eV, 54% of their mean size (0.36 eV without RPBE)", "signs": "agree"}, "desorption": {"about": "Whole, by detailed balance with an ideal gas, assuming that every collision sticks with no barrier, on 15 sites a nm². It may react sooner. The adsorbate's atoms vibrate harmonically on a rigid slab, with imaginary modes and those under 50 cm⁻¹ raised to that, which understates the entropy of what is loosely bound.", "°C": [200, 300, 400], "rev-vdW-DF2_zero_point_change_on_adsorbing_eV": 0.05, "free_energy_of_adsorption_at_10_Pa_eV": {"rev-vdW-DF2": [-0.03, 0.24, 0.5], "r²SCAN+rVV10": [-0.17, 0.1, 0.36], "optB88-vdW": [-0.08, 0.19, 0.45], "RPBE": [0.74, 1.0, 1.27]}, "log10_rate_constant_per_s": {"rev-vdW-DF2": [3.8, 6.1, 7.8], "r²SCAN+rVV10": [2.3, 4.9, 6.7], "optB88-vdW": [3.2, 5.7, 7.4], "RPBE": [11.9, 12.9, 13.5], "range": [9.6, 8.0, 6.8], "range_without_RPBE": [1.5, 1.2, 1.1]}}, "in_rev-vdW-DF2": {"bonded": "C to 1 Si; N to 1 Si", "bonds_to_the_slab_Å": {"C1–Si(s)": [1.98], "N4–Si(s)": [1.76]}, "own_bonds_Å": {"C1–H2": 1.11, "C1–H3": 1.11, "C1–N4": 1.47, "N4–C5": 1.46, "C5–H6": 1.1, "C5–H7": 1.11, "C5–H8": 1.1}, "bader_charge_e": -1.24, "bader_charges_e": {"C1": -0.26, "H2": 0.02, "H3": 0.01, "N4": -1.38, "C5": 0.34, "H6": 0.01, "H7": 0.01, "H8": 0.01}, "work_function_eV": {"clean": 4.74, "with_it": 4.34}, "largest_move_of_a_slab_atom_Å": 0.29, "wavenumbers_cm-1": "58 130 156 193 258 294 442 594 702 911 1073 1089 1117 1162 1224 1389 1408 1417 1451 2846 2890 2916 2935 2988", "poses_and_their_eV_above_it_on_the_structures_mesh": [["C to 1 Si; N to 1 Si", 0.0], ["C to 1 Si; N to 1 Si", 0.03], ["N to 1 Si", 0.19]], "structure_Å": "C1 0.00 0.00 1.76; H2 -0.87 0.02 2.45; H3 0.77 -0.66 2.21; N4 0.50 1.38 1.61; C5 0.41 2.18 2.83; H6 0.79 3.19 2.64; H7 -0.63 2.26 3.18; H8 1.02 1.73 3.64; Si(s) -0.56 -0.87 0.08; Si(s) 1.13 2.07 0.12"}, "run_times": ["a search for a fragment's poses with the learned potential PET-MAD (116 atoms): 605 s on 16 vCPUs (AMD EPYC).", "relaxations with a learned potential, and not DFT (116 atoms): 20 s on one shared H100.", "rev-vdW-DF2 relaxation of a slab, 6 runs (108 to 116 atoms): 33 to 410 s each on 16 vCPUs (AMD EPYC, Intel Xeon).", "rev-vdW-DF2 single point on a slab, with a search for lower electronic states, 3 runs (108 to 116 atoms): 26 to 2,160 s each on 16 vCPUs (AMD EPYC, Intel Xeon).", "r²SCAN+rVV10 single point on a slab, with a search for lower electronic states, 2 runs (108 to 116 atoms): 128 to 189 s each on 16 vCPUs (AMD EPYC).", "optB88-vdW single point on a slab, with a search for lower electronic states, 2 runs (108 to 116 atoms): 47 to 206 s each on 16 vCPUs (AMD EPYC, Intel Xeon).", "RPBE single point on a slab, with a search for lower electronic states, 2 runs (108 to 116 atoms): 45 to 52 s each on 16 vCPUs (AMD EPYC, Intel Xeon).", "rev-vdW-DF2 force constants of an adsorbate by finite differences in the DFT code, 2 runs (116 atoms): 402 to 1,166 s each on 16 vCPUs (AMD EPYC, Intel Xeon)."]}